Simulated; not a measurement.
{"formula": "CaCu4Al", "space_group": "Cmmm", "property": "relaxed structure and formation energy", "method": {"name": "r²SCAN", "program": "dft", "known_error": "On alloys and other crystals with few anions or none in our tests, it missed measured formation enthalpies by 0.05 eV per atom and volumes by 1.5% on average. Its competing phases and elements may have used any of our builds. Put on one zero, their energies agreed within 0.13 meV per atom in nine of ten, but about one magnetic run in fifty ended in another state."}, "notes": ["A learned potential took the relaxation's first steps, and DFT finished it. No distortion of lower symmetry was looked for, except any that an order of spins or orbitals brings, so the crystal may be unstable against one.", "The hull is built from a list of measured and predicted phases of these elements, in the same method. Most of those were relaxed by a learned potential and then loosely by DFT, which in a few left the potential's cell as it was.", "In our tests the cohesive energies of 22 transition metals missed by 0.4 eV per atom on average, and a compound carries its elements' errors in proportion.", "The states at the Fermi level are averaged over about 0.1 eV.", "A label such as Cu1 counts that element's sites, in the structure's order.", "The formation energy is relative to fcc Ca, fcc Cu and fcc Al."], "values": {"formation_energy_eV_per_atom": -0.213, "energy_above_hull_meV_per_atom": 0, "cohesive_energy_eV_per_atom": 3.75, "band_gap_eV": 0.0, "states_at_fermi_level_per_eV_per_atom": 0.46, "unenhanced_sommerfeld_coefficient_mJ_per_K2_per_mol_of_atoms": 1.09, "density_g_per_cm3": 5.78, "volume_Å3_per_atom": 15.37, "magnetic_order": "none", "dimensions_of_bonding": 3, "is_polar": false, "nearest_neighbours_Å": {"Cu–Al": 2.5, "Cu–Cu": 2.52, "Ca–Cu": 2.94}, "neighbours": {"Ca": "14 Cu (2 at 2.94, 4 at 2.96 and 8 at 3.26 Å) and 4 Al at 3.29 Å", "Cu1": "6 Cu (4 at 2.52 and 2 at 2.59 Å), 2 Al at 2.55 Å and 4 Ca at 3.26 Å [icosahedron]", "Cu2": "2 Al at 2.50 Å, 7 Cu (4 at 2.52, 1 at 2.90 and 2 at 2.98 Å) and 3 Ca (1 at 2.94 and 2 at 2.96 Å)", "Al": "8 Cu (4 at 2.50 and 4 at 2.55 Å) and 4 Ca at 3.29 Å [icosahedron]"}, "lowest_mixture_of_other_formulas": [{"formula": "CaCu5", "space_group": "P6/mmm", "share_of_atoms": 0.5, "formation_energy_eV_per_atom": -0.115, "structure_is_from": "the Materials Project"}, {"formula": "CaCu2Al", "space_group": "P6_3/mmc", "share_of_atoms": 0.25, "formation_energy_eV_per_atom": -0.279, "structure_is_from": "Alexandria"}, {"formula": "CaCu6Al5", "space_group": "Fddd", "share_of_atoms": 0.25, "formation_energy_eV_per_atom": -0.342, "structure_is_by_analogy": true}], "energy_above_that_mixture_meV_per_atom": 0}, "structure": {"cell": {"a": 5.171, "b": 8.774, "c": 4.065}, "sites": [["Ca", "2a", 0, 0, 0], ["Cu", "4f", 0.25, 0.25, 0.5], ["Cu", "4i", 0, 0.3346, 0], ["Al", "2c", 0.5, 0, 0.5]], "relaxed_in": "r²SCAN", "before_relaxation": {"source": "a guess, made by putting other elements into another crystal's structure, and relaxing or resizing it with learned potentials", "space_group": "Cmmm", "cell": {"a": 5.183, "b": 8.755, "c": 4.066}, "sites": [["Ca", "2a", 0, 0, 0], ["Cu", "4f", 0.25, 0.25, 0.5], ["Cu", "4i", 0, 0.3328, 0], ["Al", "2c", 0.5, 0, 0.5]]}}, "notes_on_the_results": {"notes": ["Learned potentials relaxed some other structures of this formula and put them higher, and DFT didn't calculate them. The nearest is in space group F-43m, and is estimated to lie about 70 meV per atom higher.", "The relaxed crystal is itself among the listed phases, one built by analogy with a form of LaCu₄Al.", "No lower state came from starting with parallel spins."]}, "run_times": {"relaxation_and_ground_state": ["The learned potential PET-MAD, first guess at the structure, which DFT may not use (6 atoms): 11 s on 4 vCPUs (AMD EPYC).", "r²SCAN single point, 5 runs (6 atoms): from 8 s (360 k-points, light settings) to 16 s (1,000 k-points) on 4 vCPUs (AMD EPYC), summing to 62 s.", "r²SCAN relaxation (6 atoms, 420 k-points, 5 steps): 16 s on 4 vCPUs (AMD EPYC).", "r²SCAN single point with band energies (6 atoms, 504 k-points, bands at 382 k-points): 10 s on 16 vCPUs (AMD EPYC).", "Together these used 8.6 vCPU-minutes."]}}